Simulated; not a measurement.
{"formula": "LiAg2Sn", "space_group": "Fm-3m", "property": "shifts of the vibrations at Γ with pressure", "method": {"name": "harmonic modes at Γ, from force constants by perturbation theory in r²SCAN, in cells with 2% less and more volume, with the shape and atoms relaxed", "program": "The DFT code, with our own scripts for the modes and their slopes", "known_error": "In our only test on a metal, Sb, the slope was nearly twice the measured one, while in 14 insulators without moments, half of 62 measured slopes, all under 10 cm⁻¹ per GPa, were met within 0.4."}, "notes": ["A Grüneisen parameter is −d ln ν/d ln V, and a slope is that times the frequency over the bulk modulus, both at zero pressure and 0 K.", "In our tests, two codes' Grüneisen parameters differed by up to 0.15 for lines above 170 cm⁻¹, and mostly by up to 0.4 for those from 90 to 150, and none under 90 was compared. For a line near 90 cm⁻¹ that pressure softens fast, they were −5.9 and −4.4.", "In our tests on 20 non-magnetic metals in r²SCAN, 1.5 times the k-points along each axis changed the highest line's Grüneisen parameter by 3% or less in 18, and by 10 and 14% in the other two.", "The k-points can move a metal's low modes far: in our tests a denser mesh raised one by half in one metal, and made a large imaginary one real in another.", "The values leave out spin–orbit coupling."], "caution": "Some of these results are doubtful; see the notes after them.", "values": {"highest_mode_slope_cm-1_per_GPa": 7.3, "highest_mode_gruneisen_parameter": 1.88, "least_gruneisen_parameter_of_modes_from_50_cm-1": 1.88, "modes": [{"frequency_cm-1": 83, "symmetry": "T2g", "allowed_in": "Raman", "gruneisen_parameter": 3.3, "slope_cm-1_per_GPa": 3.9, "kinetic_energy_and_motion": "Ag 100%"}, {"frequency_cm-1": 131, "symmetry": "T1u", "allowed_in": "infrared", "gruneisen_parameter": 2.4, "slope_cm-1_per_GPa": 4.5, "kinetic_energy_and_motion": "Sn 65%, Ag 35%"}, {"frequency_cm-1": 268, "symmetry": "T1u", "allowed_in": "infrared", "gruneisen_parameter": 1.88, "slope_cm-1_per_GPa": 7.3, "kinetic_energy_and_motion": "Li 98%"}], "bulk_modulus_GPa": 69}, "structure": {"cell": {"a": 6.619}, "sites": [["Li", "4a", 0, 0, 0], ["Ag", "8c", 0.25, 0.25, 0.25], ["Sn", "4b", 0.5, 0.5, 0.5]], "relaxed_in": "r²SCAN", "starting_structure": "a measured one from the Crystallography Open Database"}, "ground_state": {"method": "r²SCAN", "program": "dft", "energy_above_hull_meV_per_atom": 10, "magnetic_order": "none"}, "notes_on_the_results": {"notes": ["If it's really a metal, free electrons largely hide the infrared lines.", "Its harmonic spectrum, by frozen waves, has a mode of 22i cm⁻¹ at X, so the crystal may distort at 0 K, and all of this is for the undistorted structure.", "The remaining notes are on the crystal's structure and ground state.", "Learned potentials relaxed some other structures of this formula and put them higher, and DFT didn't calculate them, so one may still be lower."]}, "run_times": {"this_property": ["r²SCAN relaxation in a fixed cell, 3 runs (4 atoms, 14×14×14 k-mesh, 1 step): 10 s each on 4 vCPUs (Intel Xeon), summing to 30 s.", "r²SCAN DFPT Γ-point phonons with their ground state, 3 runs (4 atoms, 14×14×14 k-mesh): 2.1 to 3.2 min each on 16 vCPUs (Intel Xeon), summing to 8.1 min.", "Together these used 2.2 vCPU-hours."]}}